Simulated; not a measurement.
{"formula": "BaGe7P12", "space_group": "R-3", "property": "lattice thermal conductivity", "of": {"temperature_K": 600}, "method": {"name": "the phonons' Boltzmann equation with three-phonon, four-phonon and isotope scattering, and wave-like tunnelling between branches, on forces from r²SCAN", "program": "The DFT code, phono3py 4.13 and FourPhonon 1.3, with our own scripts for the force constants", "known_error": "In our test of r²SCAN near 300 K on 44 crystals that are bonded in three dimensions, it lay typically 13% above single crystals' measured values and 50% above polycrystals', and one in ten was off by a factor of 2."}, "notes": ["The crystal is taken as perfectly ordered, and any mixing of its elements on one kind of site, as in a solid solution, would usually lower the conductivity, and greatly if their masses differ widely.", "The conductivity is a mean over directions, for the perfect lattice as it is at 0 K, whether or not that survives to this temperature.", "The force constants were fitted to the forces in 70 randomly displaced supercells, with Born charges found by perturbation theory with r²SCAN.", "The strongest bonds set the cubic forces' share, which says little of a loosely held atom.", "The carriers' medians are weighted by the heat that each mode carries, and that of the free path needn't be the product of the other two. These medians follow whichever modes still carry the heat, so more scattering can raise them.", "Branches are counted from the lowest at each wavevector.", "The phonons' mesh has 375 wavevectors, and a listed mode's share of the heat is that of all its equivalent wavevectors together. The modes nearest Γ also stand for the longer waves that the mesh misses, so their shares, and those of the lowest frequencies, depend on the mesh.", "Tunnelling between branches is in the conductivity, and is left out of the shares of the heat and of the medians.", "The grains' walls are taken to scatter every phonon. The values by axis within one grain have the bulk crystal's tunnelling.", "Wavevectors q are in the reciprocal axes of the conventional cell. After ≡ comes the shortest equivalent one.", "The remaining notes are on the crystal's structure and ground state.", "The gap in r²SCAN is typically 20 to 30% too narrow, by our tests."], "structure": {"cell": {"a": 12.728, "c": 9.342}, "sites": [["Ba", "3a", 0, 0, 0], ["Ge", "3b", 0, 0, 0.5], ["Ge", "18f", 0.0296, 0.4284, 0.0461], ["P", "18f", 0.0047, 0.5701, 0.7062], ["P", "18f", 0.067, 0.8945, 0.6815]], "relaxed_in": "r²SCAN", "starting_structure": "a calculated one from the Open Quantum Materials Database"}, "values": {"conductivity_W_per_m_K": 1.8, "conductivity_by_axis_W_per_m_K": {"a": 1.9, "b": 1.9, "c": 1.6}, "isotopically_pure_conductivity_W_per_m_K": 1.8, "conductivity_in_100_nm_grains_W_per_m_K": 1.4, "conductivity_by_axis_within_one_100_nm_grain_W_per_m_K": {"a": 1.5, "b": 1.5, "c": 1.2}, "frequency_below_which_heat_is_carried_in_100_nm_grains_cm-1": {"50%": 64, "90%": 150}, "percent_of_heat_by_the_lowest_three_branches_in_100_nm_grains": 41, "lattice_thermal_diffusivity_mm2_per_s": 1.0, "isochoric_heat_capacity_MJ_per_m3_K": 1.83, "heat_carriers": {"median_free_path_nm": 19, "median_speed_km_per_s": 2.2, "median_lifetime_ps": 8.5, "percent_of_heat_capacity_that_carries_half_the_heat": 0.74}, "frequency_below_which_heat_is_carried_cm-1": {"50%": 54, "90%": 136}, "percent_of_heat_by_frequency_cm-1": {"0 to 20": 5, "20 to 40": 37, "40 to 60": 13, "60 to 80": 20, "80 to 100": 6, "100 to 120": 5, "120 to 140": 4, "140 to 160": 5, "over 160": 5}, "percent_of_heat_by_branch": {"1": 16, "2": 18, "3": 19, "4": 7, "5": 9, "6": 6, "7 to 60": 25}, "modes_that_carry_the_most_heat": [{"branch": 3, "at": "q = (1/5, 0, 0)", "equivalent_wavevectors": 6, "frequency_cm-1": 32, "speed_km_per_s": 4.6, "lifetime_ps": 22, "percent_of_heat": 7.0}, {"branch": 2, "at": "q = (1/5, 0, 0)", "equivalent_wavevectors": 6, "frequency_cm-1": 21, "speed_km_per_s": 3.2, "lifetime_ps": 39, "percent_of_heat": 6.0}, {"branch": 1, "at": "q = (1/5, 0, 0)", "equivalent_wavevectors": 6, "frequency_cm-1": 16, "speed_km_per_s": 2.6, "lifetime_ps": 48, "percent_of_heat": 4.8}, {"branch": 1, "at": "q = (0, 1/5, 1/5)", "equivalent_wavevectors": 6, "frequency_cm-1": 27, "speed_km_per_s": 2.8, "lifetime_ps": 26, "percent_of_heat": 2.9}, {"branch": 2, "at": "q = (0, 1/5, 1/5)", "equivalent_wavevectors": 6, "frequency_cm-1": 29, "speed_km_per_s": 2.8, "lifetime_ps": 23, "percent_of_heat": 2.8}, {"branch": 2, "at": "q = (1/5, 0, 1/5)", "equivalent_wavevectors": 6, "frequency_cm-1": 29, "speed_km_per_s": 2.7, "lifetime_ps": 24, "percent_of_heat": 2.7}, {"branch": 3, "at": "q = (0, 0, 1/5)", "equivalent_wavevectors": 2, "frequency_cm-1": 34, "speed_km_per_s": 4.6, "lifetime_ps": 18, "percent_of_heat": 2.7}, {"branch": 1, "at": "q = (1/5, 0, 1/5)", "equivalent_wavevectors": 6, "frequency_cm-1": 27, "speed_km_per_s": 2.8, "lifetime_ps": 19, "percent_of_heat": 2.3}], "heat_capacity_weighted_anharmonic_linewidth_percent_of_frequency": 2.3, "that_linewidth_without_four_phonon_scattering_percent": 1.2, "cubic_forces_at_classical_thermal_displacements_percent_of_harmonic": 22, "four_phonon_percent_of_heat_carrying_phonons_scattering": 15, "tunnelling_percent_of_conductivity": 10}, "ground_state": {"method": "r²SCAN", "program": "dft", "energy_above_hull_meV_per_atom": 0, "magnetic_order": "none"}, "notes_on_the_results": {"notes": ["The conductivity would be 19% higher without four-phonon scattering, and unchanged in the relaxation-time approximation.", "Our own correction for the longest sound waves, which phono3py's mesh samples poorly, gives 13% of the conductivity.", "Tunnelling isn't calculated again for the mean values without four-phonon scattering, with one isotope of each element and in grains, but is held at 0.18 W/(m K).", "By the fitted force constants, the lowest optical mode at Γ is 47 cm⁻¹, moving the atoms mostly perpendicular to c, with 85% of its kinetic energy on Ba and 10% on Ge; and the lowest mode of the waves that double the cell, at q = (0, 0, 3/2) ≡ (0, 1, 1/2), is 42 cm⁻¹, moving the atoms mostly perpendicular to c, with 87% of its kinetic energy on Ba.", "A separate calculation of its harmonic spectrum, by frozen waves, found no imaginary mode at its own wavevectors."]}, "run_times": {"this_property": ["Drawing of randomly displaced supercells: 2 s on 4 vCPUs (AMD EPYC).", "r²SCAN single point, 74 runs: from 8 s (60 atoms, 4 k-points) to 69 s (100 atoms, 4 k-points) on 16 vCPUs, summing to 23 min.", "r²SCAN DFPT permittivity and Born charges with their ground state (20 atoms, 4×4×4 k-mesh, further k-points of its own for the field's response): 47 s on 16 vCPUs (AMD EPYC).", "phono3py and FourPhonon, phonon Boltzmann transport with three-phonon scattering and randomly sampled four-phonon processes, after a fit of force constants to given forces (20 atoms, 375 three-phonon q-points): 3.5 min on 16 vCPUs (AMD EPYC).", "Together these used 7.4 vCPU-hours."]}}